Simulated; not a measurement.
{"formula": "ScNiSb", "space_group": "F-43m", "property": "orbital make-up of the electronic states", "method": {"name": "r²SCAN, with Löwdin's projections of the states", "program": "our DFT code", "known_error": "In our tests on 61 crystals, our DFT code and VASP agreed within 0.05 eV on a centre and 1 point on a share nine times in ten, but another choice of orbitals often changes a share by 10 to 60% of itself, and typically moves a centre by 0.1 eV, or by 0.3 for an early metal's d and 0.7 for a metal's p."}, "notes": ["Our DFT code projects the states on free atoms' orbitals, made orthogonal by Löwdin's method, and our own script averages over energy, so counts and shares are approximate.", "A shell's centre is the mean energy of the middle 80% of its filled states, over all its element's atoms, and its marks are the means around their 10% and 90% points. Its count includes its share of the bonds, so a formally empty shell has one too.", "Energies are from the valence-band top, and states are counted down to −12 eV, or −17 for Sc 3d, Sb 5s and Sb 5p. A shell may have gaps between its marks, so its centre is a mean and needn't be a level. Weight in a distant band can pull a mark far out, and the centre too.", "The shares of the highest filled and the lowest empty state are means over any states that are degenerate with them. Those within 0.3 eV can differ, since a flatter band nearby can outweigh that state.", "The rest of the states lies in shells that aren't named, such as most elements' outer s, or in no orbital, as between the atoms. Most metals' empty p shells aren't projected on, so their neighbours' counts and shares take in part of that weight.", "The d shell of Sc is wide enough to take in part of the neighbours' states, so its weight in the filled states can be too high.", "These states are calculated without spin–orbit coupling, which would split Sb 5p."], "caution": "The crystal's structure or ground state is in some doubt; see the notes after the results.", "values": {"filled_shells": {"Sc 3d": {"electrons_per_atom": 2.0, "centre_eV": -2.37, "lower_mark_eV": -6.3, "upper_mark_eV": -0.7}, "Ni 3d": {"electrons_per_atom": 8.9, "centre_eV": -2.18, "lower_mark_eV": -3.5, "upper_mark_eV": -1.3}, "Sb 5s": {"electrons_per_atom": 1.6, "centre_eV": -10.25, "lower_mark_eV": -11.0, "upper_mark_eV": -7.7}, "Sb 5p": {"electrons_per_atom": 3.9, "centre_eV": -3.61, "lower_mark_eV": -5.4, "upper_mark_eV": -1.2}}, "shares_within_0.3_eV_of_the_valence_band_top_percent": {"Sc 3d": 65, "Sb 5p": 16, "Ni 3d": 9, "the rest": 10}, "shares_within_0.3_eV_of_the_conduction_band_bottom_percent": {"Sc 3d": 48, "Ni 3d": 32, "Sb 5p": 12, "the rest": 7}, "shares_of_the_highest_filled_state_percent": {"Sc 3d": 78, "Sb 5p": 9, "Ni 3d": 1, "the rest": 11}, "shares_of_the_lowest_empty_state_percent": {"Sc 3d": 45, "Ni 3d": 38, "Sb 5p": 12, "the rest": 5}}, "structure": {"cell": {"a": 6.077}, "sites": [["Sc", "4a", 0, 0, 0], ["Ni", "4c", 0.25, 0.25, 0.25], ["Sb", "4b", 0.5, 0.5, 0.5]], "relaxed_in": "r²SCAN", "starting_structure": "a calculated one from the Materials Project"}, "ground_state": {"method": "r²SCAN", "program": "our DFT code", "energy_above_hull_meV_per_atom": 0, "magnetic_order": "none"}, "notes_on_the_results": {"notes": ["The remaining notes are on the crystal's structure and ground state.", "Without spin–orbit coupling, a narrow gap in r²SCAN of a compound of Sb, Te, Hg or Tl can be too wide as well as too narrow."]}, "run_times": {"this_property": ["Our DFT code, r²SCAN single point with density of states (3 atoms, 8×8×8 k-mesh, 16×16×16 k-mesh for the density of states): 9 s on 4 vCPUs (Intel Xeon)."]}}